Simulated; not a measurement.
{"formula": "LuPtAs", "space_group": "P6_3/mmc", "property": "band gap", "method": {"name": "HSE06, without phonons or spin–orbit coupling, but for the values that name the coupling", "program": "dft", "known_error": "In our tests HSE06 closed several narrow gaps, of up to 0.3 eV, and an optical one of 0.75 eV. A zero can also be false where the real crystal has a lower symmetry."}, "values": {"band_gap_eV": 0.0, "band_gap_with_spin_orbit_eV": 0.0}, "structure": {"cell": {"a": 4.236, "c": 14.876}, "sites": [["Lu", "2a", 0, 0, 0], ["Lu", "2b", 0, 0, 0.25], ["Pt", "4f", "1/3", "2/3", 0.1382], ["As", "4f", "1/3", "2/3", 0.614]], "relaxed_in": "r²SCAN", "starting_structure": "a calculated one from the Materials Project"}, "ground_state": {"method": "r²SCAN", "program": "dft", "energy_above_hull_meV_per_atom": 54, "band_gap_eV": 0.0, "band_gap_with_spin_orbit_eV": 0.0, "magnetic_order": "none"}, "notes_on_the_results": {"notes": ["When HSE06 is made self-consistent with spin–orbit coupling, there is still no gap."]}, "run_times": {"this_property": ["HSE06 single point with band energies (12 atoms, 98 k-points, bands at 3 k-points): 59 s on 16 vCPUs (AMD EPYC).", "r²SCAN+SOC single point with band energies (12 atoms, 192 k-points, with a search for the band edges over many further k-points): 39 s on 16 vCPUs (Intel Xeon).", "HSE06+SOC single point with band energies (12 atoms, 98 k-points, bands at 3 k-points): 5.7 min on 32 vCPUs (AMD EPYC).", "Together these used 3.4 vCPU-hours."]}}